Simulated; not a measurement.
{"formula": "NpCl4", "space_group": "I4_1/amd", "property": "Mössbauer parameters", "of": {"nucleus": "237Np"}, "method": {"name": "r²SCAN", "program": "dft", "known_error": "In our tests its isomer shifts missed 6 measured ones by 6 mm/s on average, of a range of 92."}, "notes": ["The parameters are for atoms at rest. They are calculated with harder PAW data than usual. Velocities are for the γ ray of 59.54 keV. They are calculated without the U, on the structure and in the magnetic order that r²SCAN+U gave. The coupling is eQVzz, for the ground level's tabulated quadrupole moment Q of +3886 mb (Stone, IAEA, INDC(NDS)-0833, 2021).", "The isomer shift is against NpAl₂, from the density at the nucleus by a straight line that is fitted to the measured shifts of 6 sites. So few sites, of which only one is in a metal, make the known error itself unsure. The one of Np(VI) was missed by 16 mm/s when it was left out of the fit. We haven't compared this nucleus's calculated couplings with measured ones.", "Spin–orbit coupling is left out, which can move the gradients at and beside Np. In our tests it moved some heavy elements' by next to nothing, and Bi's in Bi₂Se₃ by over half.", "The gradients are those of the magnetic state, whose order, uneven filling of the orbitals or slight distortion can give a site a gradient or an asymmetry that the structure's symmetry forbids.", "The remaining notes are on the crystal's structure and ground state.", "A real form can lie above another if it is made at high pressure or temperature. DFT can also misrank two forms, as r²SCAN puts rutile above anatase, and hcp Co above bcc.", "The ground state's moments on neptunium are the spins alone, without the orbital moments that spin–orbit coupling brings. The real moments on neptunium, and their order, may be quite different, or they may vanish.", "r²SCAN+U can choose the wrong magnetic order, or give one to a crystal that really has none."], "caution": "The crystal's structure or ground state is in some doubt; see the notes after the results.", "values": {"sites": {"Np": {"isomer_shift_mm_per_s": 0, "quadrupole_coupling_mm_per_s": null}}}, "structure": {"origin_choice": 2, "cell": {"a": 8.326, "c": 7.612}, "sites": [["Np", "4a", 0, 0.75, 0.125], ["Cl", "16h", 0, 0.0623, 0.1934]], "relaxed_in": "r²SCAN+U (U = 1 eV on Np)", "starting_structure": "a measured one from the Crystallography Open Database"}, "ground_state": {"method": "r²SCAN+U", "program": "dft", "energy_above_hull_meV_per_atom": 7, "magnetic_order": "ferromagnetic"}, "notes_on_the_results": {"notes": ["At Np the calculation gives a quadrupole coupling eQVzz of +39.21 mm/s, from Vzz = +20.0 at 70° to its shortest bond (to Cl) and η = 0.01, with Vzz in 10²¹ V/m².", "No quadrupole coupling is given as a value, since the f shell may be partly filled, and this calculation can't be relied on for which of its orbitals are filled.", "No hyperfine field is given, since at Np it usually comes mostly from the 5f electrons' orbital moment, which needs spin–orbit coupling.", "The remaining notes are on the crystal's structure and ground state.", "The crystal lies 7 meV per atom above another structure of this formula, one built by analogy with a form of UBr₄, in space group C2/m.", "An order of the f orbitals strains the crystal by up to 0.3% and shifts atoms by up to 0.06 Å, which is averaged out in the structure that is given.", "The electrons with a U may settle in several states, and this is the lowest that a search found in this cell."]}, "run_times": {"this_property": ["r²SCAN single point (10 atoms, 32 k-points, spin-polarised): 39 s on 4 vCPUs (AMD EPYC).", "r²SCAN single point (10 atoms, 180 k-points, spin-polarised): 38 s on 16 vCPUs (AMD EPYC).", "r²SCAN single point with electric field gradients (10 atoms, 180 k-points, spin-polarised, 800 eV cutoff): 63 s on 16 vCPUs (AMD EPYC).", "Together these used 30 vCPU-minutes."]}}